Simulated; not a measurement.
{"material": "amorphous Si₆₄N₁₈C₁₀H₈ at 2.535 g/cm³", "nominal_atomic_percent": {"C": 10.0, "H": 8.0, "N": 18.0, "Si": 64.0}, "how_its_cells_were_made": "Learned potentials (NEPs) cooled 6 melts of about 107 atoms (starting temperature 3400 to 3600 K) at 7.4 to 31 K/ps, at the stated density. Of several coolings of each, the amorphous one of lowest energy was annealed by the learned potential PET-MAD. The amorphous ones were 2 from NEP89 and 4 from the NEP fitted to PBEsol. VASP, in r²SCAN+rVV10 without spin, then relaxed each glass's atoms at 0 K. Springs hindered gas molecules from forming while it was hot. The density is an input. So fast a quench leaves far more dangling bonds than a real film has, and the composition may really crystallise or unmix.", "cell": "Number 3 of 6. One cell's values scatter about the glass's.", "atoms_in_the_cell": {"C": 10, "H": 9, "N": 19, "Si": 68}, "structure": {"method": "A learned potential's quench, last relaxed in r²SCAN+rVV10 by our DFT code.", "cubic_cell_side_angstrom": 11.472, "positions_angstrom": {"C": [[3.82, 9.09, 2.91], [4.65, 1.37, 8.58], [11.06, 9.83, 6.91], [6.43, 8.21, 1.57], [2.01, 2.48, 7.86], [1.11, 7.39, 0.07], [7.22, 2.51, 0.3], [1.3, 9.64, 4.5], [4.05, 8.43, 11.2], [2.74, 1.05, 10.78]], "H": [[9.95, 9.96, 4.14], [6.41, 10.83, 8.05], [3.6, 2.17, 2.46], [8.26, 4.75, 10.36], [10.88, 3.19, 7.97], [1.84, 5.57, 1.64], [0.8, 3.59, 1.45], [9.95, 4.16, 9.96], [6.05, 3.45, 6.87]], "N": [[0.41, 2.64, 10.5], [4.35, 10.4, 5.5], [6.44, 5.41, 0.48], [4.33, 6.25, 2.04], [6.21, 3.88, 9.39], [10.42, 9.49, 9.67], [11.42, 1.25, 6.24], [2.23, 11.15, 6.98], [8.93, 7.79, 3.31], [6.83, 6.07, 3.34], [1.78, 9.39, 9.42], [4.07, 7.92, 5.8], [0.48, 0.29, 8.96], [5.68, 3.69, 2.6], [0.58, 10.7, 0.17], [6.54, 8.84, 4.44], [9.04, 1.75, 9.51], [3.08, 0.47, 4.15], [2.37, 6.87, 3.89]], "Si": [[0.4, 2.81, 6.9], [9.32, 6.96, 0.24], [9.12, 9.14, 10.78], [4.63, 3.15, 9.32], [7.04, 8.56, 9.78], [5.65, 2.39, 1.37], [8.31, 1.91, 7.86], [2.08, 8.45, 3.26], [6.7, 10.07, 1.16], [6.6, 1.26, 4.51], [6.39, 0.77, 8.53], [5.78, 0.32, 2.46], [6.75, 8.14, 7.54], [2.98, 10.03, 8.32], [0.11, 10.91, 3.53], [7.7, 5.16, 4.6], [2.34, 8.25, 10.61], [0.2, 8.61, 5.69], [10.15, 2.61, 10.55], [3.12, 4.08, 7.89], [0.42, 11.39, 7.26], [5.28, 9.84, 10.74], [2.49, 1.99, 3.44], [4.16, 4.5, 5.75], [4.43, 8.32, 7.52], [8.97, 2.15, 1.08], [9.57, 8.61, 4.71], [4.55, 7.94, 1.53], [2.6, 10.62, 5.31], [1.84, 0.28, 0.77], [7.03, 4.16, 10.9], [4.55, 0.65, 5.26], [7.66, 9.38, 5.77], [0.64, 1.45, 2.35], [7.2, 7.76, 3.19], [0.41, 4.66, 5.42], [8.28, 0.34, 5.91], [10.13, 2.57, 3.09], [10.08, 6.73, 2.45], [8.76, 11.02, 0.63], [0.43, 7.99, 1.63], [2.18, 6.07, 8.75], [7.07, 3.94, 7.85], [0.9, 5.83, 10.65], [3.61, 10.96, 2.5], [2.83, 5.68, 2.73], [7.67, 1.06, 10.52], [4.3, 6.9, 9.56], [10.88, 10.12, 1.43], [3.61, 2.69, 11.39], [10.19, 5.78, 9.92], [10.13, 8.9, 8.09], [2.41, 4.02, 4.34], [10.04, 4.79, 3.88], [5.81, 5.34, 2.11], [6.01, 3.52, 4.34], [3.34, 1.3, 7.22], [9.92, 6.61, 7.72], [1.41, 1.64, 9.51], [3.05, 6.59, 5.48], [3.98, 0.07, 9.76], [7.06, 7.04, 0.16], [4.8, 8.99, 4.62], [0.42, 10.33, 9.96], [1.03, 6.58, 6.7], [1.37, 3.75, 0.07], [10.32, 0.88, 4.88], [7.76, 6.04, 6.9]]}}, "density": {"method": "It's an input.", "g_per_cm3": 2.53}, "pressure": {"method": "The static pressure at that density, in r²SCAN+rVV10 by our DFT code.", "known_error": "It was within 1.5 GPa of VASP's in 19 films. It depends on the quench, and isn't a prediction of a deposited film's stress.", "gpa": -0.4}, "thermal_conductivity": {"method": "Calculated by the harmonic theory of Allen and Feldman, in r²SCAN+rVV10 without spin, by our plane-wave PAW DFT code. That relaxed the cell's atoms again at its volume, to 0.003 eV/Å, and found its force constants by perturbation theory, at 500 eV and the k-point (¼, ¼, ¼). They were interpolated to 4×4×4 wavevectors, with the long-ranged forces of the Born charges. A mode's diffusivity sums its couplings to the others by the heat flux, and we gave that sum's delta function a Gaussian's standard deviation of 1.3 meV, which is four spacings of the lower half of the modes. The modes have Bose–Einstein statistics, and the structure is frozen at every temperature. Anharmonicity, the long free paths of sound waves, any electrons' heat and a film's interfaces are left out.", "known_error": "It failed its check, and can read far too low. For 17 films of silicon nitride, silicon and carbon at room temperature, it gave a median 0.7 of the measured value, and 0.4 to 1.0 for eight in ten. It told them apart no better than one constant does. Hydrogenated silicon came out at a third of the measured value, and a bulk diamond-like carbon at under a tenth. Three carbon films read 0.8 to 1.5 at room temperature, and 0.4 to 0.9 at 100 K.", "cautions": ["Some of these results are doubtful; see the notes after them."], "at_300_k_w_per_m_k": 0.826, "along_x_y_and_z_at_300_k_w_per_m_k": [0.804, 0.828, 0.845], "by_temperature_w_per_m_k": {"100 K": 0.422, "150 K": 0.598, "200 K": 0.709, "250 K": 0.779, "300 K": 0.826, "400 K": 0.881, "500 K": 0.911, "600 K": 0.928}, "notes_on_the_results": {"cautions": ["In this cell, halving or doubling the Gaussian changes the value at 100 K by 18%."]}}, "dielectric_response": {"method": "Perturbation theory in r²SCAN+rVV10 by our DFT code, on a shifted 2×2×2 mesh, with the ions' part from the harmonic modes at Γ. One soft mode can dominate that part in a cell.", "known_error": "These weren't checked against measurements, and defect levels in a quenched cell's gap can inflate them. In 16 cells the electronic constant was a median 7% above that of a method in VASP, and the static one 11%.", "electronic_dielectric_constant": 13.6, "static_dielectric_constant": 17.1, "mean_born_charges_e": {"C": -2.94, "H": -0.78, "N": -3.19, "Si": 1.43}}, "run_times": ["r²SCAN+rVV10 relaxation, perturbation theory with a field and Allen–Feldman sums in our DFT code (106 atoms): 809 s on 16 vCPUs (AMD EPYC)."]}